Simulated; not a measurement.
{"material": "amorphous SiO₂/largely crystalline HfO₂ with an oxide layer of 75% Gd and 25% Mg", "family": "dipole layers between amorphous silica and largely crystalline hafnia", "design": {"dopant": "Gd", "codopant": "Mg", "share": 25}, "added_cations_1e14_per_cm2": {"Gd": 5.44, "Mg": 1.81}, "method": "Learned potentials made this structure. NEP89 quenched the two films, and PET-MAD relaxed them, and then, with every mass set to 25 u, melted the middle of the stack at 5000 K, held it at 3200 K for 4.5 ps, cooled it to 1400 K in 9 ps and then to 100 K, and relaxed it. r²SCAN in VASP at 420 eV (PAW, Γ point, dipole correction) then relaxed it for up to 12 steps, towards 0.12 eV/Å. Atoms tagged 0 stayed where the potentials put them, and those tagged 2 moved as one body. A threshold shift is the vacuum step of a blank, which is the same stack with a layer of HfO₂, less this stack's. The learned potential is poor for open 4f shells, so it melted Y in place of Gd, and only the DFT relaxation tells the two apart. There Gd is trivalent, with its 4f electrons held in the core, so their levels are left out of the gap. Our DFT code has no PAW file of Eu, Gd or Yb with 4f in the core, so VASP calculated these cells. The undoped ones are our DFT code's.", "check_against_measurements": "This method missed its check: for six elements, differences between mean shifts were 0.32 V off, where 0.25 was allowed and predicting no change gives 0.44. That supports a large change's direction, and not its size. The other quantities are unchecked. Measured with Gd alone, in other stacks: about −0.35 V from a cap of unknown dose, though +0.11 V without the gate's silicon overlayer (Caraveo-Frescas et al., Applied Physics Letters, 2012).", "limits": "There is no silicon channel, gate metal or fixed charge, and the layer was put at the interface by hand. The potentials have no explicit long-range electrostatics. PET-MAD's energies favour large dipoles more than r²SCAN's do, so it probably exaggerates differences between layers. The slab's free faces can set its gap. The melt's height is fixed by an assumed volume for each oxide, which the added thickness mostly repeats.", "note": "This is one small glass. Its step scatters from glass to glass by 0.6 to 1.2 V, depending on the layer, so only the mean of many is a prediction. A state's shares are of its weight inside VASP's PAW spheres, and another division would give other shares.", "zero_of_the_shifts": "The blank only adds HfO₂ to HfO₂, which should shift nothing, yet its vacuum step lies 0.26 ± 0.05 V from that of the stack with no layer, for an unknown cause. So the zero of these shifts is unsure by about that much, and those from the blank were mostly more negative than the measured ones.", "threshold_shift_of_all_cells_V": {"mean": -0.456, "standard_error": 0.075, "cells": 126, "mean_from_the_stack_with_no_layer": -0.186}, "r2SCAN": {"vacuum_step_hafnia_less_silica_eV": -0.584, "slab_gap_eV": 3.849, "highest_filled_state_shares": {"O": 0.93, "Si": 0.0, "Hf": 0.07, "Gd": 0.0, "Mg": 0.0}, "lowest_empty_state_shares": {"O": 0.61, "Si": 0.3, "Hf": 0.0, "Gd": 0.08, "Mg": 0.0}, "threshold_shift_V": -0.507, "largest_force_left_eV_per_angstrom": 0.19, "dopants": {"Gd": {"effective_coordination_number": 4.99, "oxygen_bond_angstrom": 2.277, "share_of_its_oxygens_on_Si": 0.54, "share_of_its_oxygens_on_Hf": 0.38}, "Mg": {"effective_coordination_number": 4.37, "oxygen_bond_angstrom": 2.014, "share_of_its_oxygens_on_Si": 0.22, "share_of_its_oxygens_on_Hf": 0.67}}, "Si_O_Si_bridges": 41, "oxygens_on_one_Si": 13, "O_O_bonds": 0}, "structure_from_the_learned_potentials": {"cell_angstrom": [10.5, 10.5, 29.0], "elements": "O O O Si O O Si Si O O O O O O Si O O Si Si O O O Si O O Si Si Si Si O O O Si Si O O O O O O O O O Si O Si O O O O O O Si Si Si O Si O Si O Si O O Si O Si Si O O O O O O O Hf Hf O O O Hf O O O Hf O Hf Hf O O O O Hf O Hf O O Hf O Hf O Hf O O Hf O Hf O O O O O O Hf O O O O Hf Hf Hf O O O O O Hf O Hf O O O Hf Hf Hf O O Hf O Hf O O O O O Gd Gd O O Gd Mg Mg Gd O O O O O O Gd O Gd O O", "tags": "0101010001001100011110011111000000101000011100110011001110000000111100112121111221111222211111112111122221221222211122112221111212112112212211211111111111111111111", "positions_angstrom": [[1.491, 1.993, 8.853], [0.056, 5.151, 9.76], [9.067, 2.102, 5.347], [6.429, 9.158, 13.291], [9.126, 8.83, 7.504], [7.689, 8.666, 16.615], [10.117, 4.784, 8.228], [3.852, 3.66, 6.516], [1.049, 8.034, 7.571], [4.49, 8.665, 10.26], [8.272, 7.332, 5.504], [5.706, 0.946, 8.074], [7.423, 1.809, 10.095], [0.413, 10.113, 9.071], [5.2, 6.271, 7.13], [8.322, 10.027, 5.309], [3.523, 3.583, 8.076], [0.732, 0.939, 9.932], [5.557, 6.731, 12.217], [3.017, 5.337, 14.314], [6.504, 7.4, 11.006], [2.605, 4.09, 5.603], [10.39, 8.672, 8.507], [1.871, 0.808, 11.075], [8.678, 0.032, 18.38], [8.543, 2.104, 11.32], [6.102, 8.938, 10.503], [6.916, 1.364, 13.803], [1.323, 4.971, 5.978], [8.034, 4.657, 5.7], [4.728, 7.453, 6.124], [4.507, 6.543, 8.578], [7.152, 0.854, 8.825], [3.943, 8.838, 6.42], [2.248, 7.14, 9.814], [4.949, 4.838, 6.426], [8.695, 3.627, 11.725], [9.481, 3.463, 7.524], [6.614, 1.457, 5.628], [8.233, 0.871, 7.606], [0.058, 4.29, 5.238], [6.96, 9.75, 9.374], [2.055, 10.241, 13.346], [3.63, 7.776, 9.201], [1.112, 4.947, 7.606], [1.286, 8.006, 5.959], [9.872, 1.502, 10.555], [3.136, 3.383, 10.724], [4.82, 10.1, 5.994], [6.773, 6.34, 7.391], [6.034, 2.487, 13.13], [10.186, 7.712, 9.78], [9.26, 3.594, 5.907], [5.319, 1.043, 6.483], [2.681, 3.011, 9.301], [0.786, 6.492, 11.919], [1.923, 1.248, 12.664], [9.29, 6.03, 7.589], [9.034, 8.709, 5.88], [0.013, 8.662, 5.23], [8.076, 6.075, 6.508], [2.578, 8.879, 5.57], [1.52, 6.485, 5.481], [8.101, 0.973, 5.983], [7.601, 1.57, 15.316], [1.486, 9.882, 14.823], [0.748, 6.589, 10.329], [5.258, 7.979, 13.297], [3.565, 8.89, 7.999], [4.25, 2.17, 6.087], [0.594, 2.005, 13.093], [6.288, 9.85, 11.812], [6.908, 5.33, 23.063], [5.408, 9.001, 17.511], [4.196, 5.568, 23.163], [4.586, 8.972, 19.4], [5.177, 6.962, 19.042], [0.567, 10.237, 19.766], [4.982, 4.319, 17.812], [4.312, 1.665, 23.202], [8.22, 0.216, 23.205], [4.774, 3.46, 15.176], [2.203, 3.776, 19.663], [9.416, 8.742, 19.35], [9.74, 3.404, 18.844], [6.977, 7.258, 22.377], [1.413, 3.524, 21.594], [5.274, 7.28, 23.596], [10.493, 3.448, 23.182], [5.462, 6.204, 16.023], [2.627, 5.54, 17.641], [1.112, 3.676, 17.784], [10.474, 10.444, 15.103], [1.762, 10.266, 17.914], [8.368, 1.275, 20.832], [7.823, 5.329, 17.379], [9.57, 9.038, 22.998], [0.111, 7.272, 19.997], [4.026, 5.198, 19.46], [4.088, 6.147, 11.904], [9.764, 1.48, 19.316], [8.036, 8.016, 23.77], [8.323, 6.14, 21.232], [9.186, 5.067, 22.757], [5.703, 1.914, 21.77], [4.319, 2.333, 18.457], [2.726, 2.074, 22.121], [4.906, 5.355, 21.348], [1.436, 8.27, 14.854], [2.341, 4.98, 22.6], [2.99, 10.457, 23.362], [8.495, 8.971, 21.288], [6.398, 3.836, 21.615], [6.355, 5.488, 12.86], [3.348, 9.468, 21.029], [2.947, 2.898, 16.998], [10.269, 6.727, 23.243], [4.185, 8.894, 22.832], [6.565, 7.11, 17.42], [6.818, 10.396, 17.526], [4.643, 3.615, 23.677], [5.504, 10.475, 23.323], [8.031, 3.255, 22.661], [0.274, 8.63, 17.692], [0.039, 5.59, 17.883], [8.848, 5.344, 19.346], [3.415, 0.53, 18.816], [9.397, 1.759, 22.54], [0.307, 3.586, 15.994], [0.218, 0.31, 23.15], [2.541, 6.505, 20.16], [3.883, 5.018, 16.082], [6.84, 0.075, 21.697], [1.438, 7.025, 18.465], [0.778, 1.574, 17.931], [2.889, 7.308, 23.058], [1.699, 0.178, 21.629], [8.093, 7.341, 18.908], [1.305, 6.785, 21.851], [5.81, 8.729, 21.429], [0.374, 1.834, 21.049], [10.479, 4.965, 21.117], [0.847, 8.754, 21.966], [6.188, 10.352, 19.524], [6.733, 3.603, 16.235], [8.525, 5.319, 13.094], [8.244, 1.247, 12.756], [2.441, 0.134, 15.952], [4.418, 3.886, 12.828], [9.52, 5.135, 16.107], [3.404, 1.919, 15.282], [9.352, 8.449, 15.176], [8.378, 4.024, 14.817], [3.167, 2.068, 13.318], [7.855, 8.522, 13.609], [5.904, 1.713, 17.401], [9.581, 6.43, 14.697], [4.723, 3.338, 20.075], [2.439, 7.042, 13.21], [6.09, 10.47, 14.199], [9.763, 2.139, 14.698], [7.394, 4.123, 19.962], [2.816, 8.55, 18.346]]}, "structure_after_r2SCAN": {"cell_angstrom": [10.5, 10.5, 29.0], "elements": "O O O Si O O Si Si O O O O O O Si O O Si Si O O O Si O O Si Si Si Si O O O Si Si O O O O O O O O O Si O Si O O O O O O Si Si Si O Si O Si O Si O O Si O Si Si O O O O O O O Hf Hf O O O Hf O O O Hf O Hf Hf O O O O Hf O Hf O O Hf O Hf O Hf O O Hf O Hf O O O O O O Hf O O O O Hf Hf Hf O O O O O Hf O Hf O O O Hf Hf Hf O O Hf O Hf O O O O O Gd Gd O O Gd Mg Mg Gd O O O O O O Gd O Gd O O", "tags": "0101010001001100011110011111000000101000011100110011001110000000111100112121111221111222211111112111122221221222211122112221111212112112212211211111111111111111111", "positions_angstrom": [[1.491, 1.993, 8.853], [0.039, 5.159, 9.756], [9.067, 2.102, 5.347], [6.636, 8.881, 13.197], [9.126, 8.83, 7.504], [7.742, 8.466, 16.342], [10.117, 4.784, 8.228], [3.852, 3.66, 6.516], [1.049, 8.034, 7.571], [4.519, 8.666, 10.256], [8.272, 7.332, 5.504], [5.706, 0.946, 8.074], [7.465, 1.764, 10.109], [0.471, 10.098, 8.962], [5.2, 6.271, 7.13], [8.322, 10.027, 5.309], [3.523, 3.583, 8.076], [0.806, 0.862, 9.879], [5.704, 6.548, 11.984], [3.152, 5.144, 14.035], [6.574, 7.314, 10.772], [2.605, 4.09, 5.603], [10.39, 8.672, 8.507], [2.033, 0.633, 10.902], [8.711, -0.146, 18.056], [8.649, 1.972, 11.292], [6.153, 8.882, 10.429], [7.121, 1.105, 13.759], [1.323, 4.971, 5.978], [8.034, 4.657, 5.7], [4.728, 7.453, 6.124], [4.507, 6.543, 8.578], [7.152, 0.854, 8.825], [3.943, 8.838, 6.42], [2.243, 7.169, 9.861], [4.949, 4.838, 6.426], [8.876, 3.483, 11.672], [9.481, 3.463, 7.524], [6.614, 1.457, 5.628], [8.233, 0.871, 7.606], [0.058, 4.29, 5.238], [6.968, 9.742, 9.315], [2.242, 9.962, 13.109], [3.637, 7.779, 9.213], [1.112, 4.947, 7.606], [1.286, 8.006, 5.959], [9.936, 1.343, 10.513], [3.211, 3.278, 10.705], [4.82, 10.1, 5.994], [6.773, 6.34, 7.391], [6.2, 2.205, 13.113], [10.173, 7.731, 9.79], [9.26, 3.594, 5.907], [5.319, 1.043, 6.483], [2.714, 2.956, 9.289], [0.723, 6.443, 11.904], [2.144, 1.01, 12.503], [9.29, 6.03, 7.589], [9.034, 8.709, 5.88], [0.013, 8.662, 5.23], [8.076, 6.075, 6.508], [2.578, 8.879, 5.57], [1.52, 6.485, 5.481], [8.101, 0.973, 5.983], [7.816, 1.346, 15.262], [1.741, 9.672, 14.626], [0.722, 6.593, 10.322], [5.443, 7.736, 13.149], [3.565, 8.89, 7.999], [4.25, 2.17, 6.087], [0.832, 1.791, 12.938], [6.441, 9.697, 11.786], [6.992, 5.136, 22.718], [5.46, 8.813, 17.199], [4.28, 5.373, 22.818], [4.656, 8.774, 19.08], [5.238, 6.78, 18.734], [0.605, 10.057, 19.42], [5.019, 4.112, 17.543], [4.397, 1.47, 22.858], [8.304, 0.021, 22.86], [4.869, 3.31, 14.923], [2.326, 3.565, 19.329], [9.469, 8.552, 19.022], [9.802, 3.196, 18.502], [7.062, 7.063, 22.032], [1.498, 3.329, 21.249], [5.359, 7.086, 23.251], [10.578, 3.253, 22.838], [5.574, 5.951, 15.777], [2.697, 5.382, 17.346], [1.201, 3.485, 17.506], [10.739, 10.247, 14.92], [1.814, 10.095, 17.617], [8.452, 1.07, 20.5], [7.913, 5.169, 17.115], [9.655, 8.843, 22.654], [0.184, 7.115, 19.678], [4.108, 5.006, 19.159], [4.23, 6.007, 11.651], [9.824, 1.279, 18.981], [8.121, 7.821, 23.425], [8.407, 5.946, 20.887], [9.27, 4.872, 22.412], [5.787, 1.719, 21.425], [4.331, 2.141, 18.197], [2.811, 1.879, 21.776], [4.99, 5.16, 21.004], [1.732, 8.068, 14.751], [2.426, 4.785, 22.255], [3.075, 10.262, 23.018], [8.579, 8.776, 20.943], [6.482, 3.641, 21.27], [6.538, 5.285, 12.534], [3.423, 9.259, 20.701], [3.025, 2.731, 16.703], [10.354, 6.532, 22.898], [4.27, 8.699, 22.488], [6.636, 6.93, 17.15], [6.855, 10.219, 17.172], [4.728, 3.42, 23.333], [5.588, 10.28, 22.978], [8.115, 3.06, 22.316], [0.313, 8.426, 17.366], [0.126, 5.392, 17.661], [8.936, 5.155, 19.046], [3.366, 0.396, 18.595], [9.482, 1.564, 22.195], [0.503, 3.538, 15.697], [0.302, 0.115, 22.805], [2.611, 6.304, 19.836], [3.949, 4.819, 15.824], [6.924, -0.12, 21.352], [1.519, 6.851, 18.165], [0.805, 1.387, 17.546], [2.973, 7.113, 22.714], [1.784, -0.017, 21.284], [8.153, 7.152, 18.614], [1.39, 6.59, 21.506], [5.895, 8.534, 21.085], [0.455, 1.652, 20.699], [10.568, 4.768, 20.773], [0.932, 8.559, 21.621], [6.222, 10.193, 19.18], [6.823, 3.446, 15.993], [8.766, 5.301, 12.914], [8.427, 1.051, 12.691], [2.693, -0.041, 15.72], [4.591, 3.691, 12.651], [9.624, 4.963, 15.914], [3.702, 1.666, 15.104], [9.559, 8.284, 15.072], [8.512, 3.883, 14.601], [3.415, 1.77, 13.139], [8.054, 8.175, 13.396], [5.763, 1.445, 16.991], [9.831, 6.284, 14.584], [4.824, 3.152, 19.783], [2.595, 6.908, 12.993], [6.392, 10.158, 14.198], [9.984, 1.988, 14.554], [7.488, 3.915, 19.63], [2.866, 8.393, 18.064]]}, "run_times": ["melt and quench of 2 cells with the learned potential PET-MAD, 64 runs (163 atoms): 2,871 to 4,697 s each on 4 vCPUs (AMD EPYC).", "r²SCAN relaxation in VASP, 126 runs (163 atoms): 988 to 4,144 s each on 16 vCPUs (AMD EPYC, Intel Xeon).", "HSE06 single point in VASP, 4 runs (163 atoms): 1,244 to 1,640 s each on 16 vCPUs (AMD EPYC, Intel Xeon)."]}